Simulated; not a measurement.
{"formula": "TbNiAl", "space_group": "P-62m", "property": "plasma frequency and Fermi velocity", "method": {"name": "r²SCAN", "program": "Our DFT code and BoltzTraP2 26.3.1", "known_error": "In our tests on 28 metals, its plasma frequencies missed the measured ones by 13% in the median and were mostly too high, most of all in the magnets Fe and FeSn, at 1.7 and 2.6 times the measured."}, "notes": ["BoltzTraP2 interpolated the bands from 288 irreducible k-points. The sums over the Fermi surface are at 300 K, without spin–orbit coupling. The plasma frequency is Drude's, unscreened. All electrons are taken to have one mean free path λ, which isn't calculated. Correlations that make electrons heavier are left out.", "The remaining notes are on the crystal's structure and ground state.", "A real form can lie above another if it is made at high pressure or temperature. DFT can also misrank two forms, as r²SCAN puts rutile above anatase, and hcp Co above bcc.", "Tb is calculated as trivalent, with its 4f electrons held in the core, so their moment and levels are left out. Its PAW file is pslibrary's, regenerated with an added f projector that was set by agreement with VASP."], "caution": "The crystal's structure or ground state is in some doubt; see the notes after the results.", "values": {"plasma_frequency_eV": 3.55, "rms_fermi_velocity_1e5_m_per_s": 3.49, "resistivity_times_mean_free_path_1e-16_ohm_m2": 14.4, "lowest_plasma_frequency_eV": 2.82, "highest_plasma_frequency_eV": 4.69, "resistivity_times_mean_free_path_along_best_axis_1e-16_ohm_m2": 8.65, "resistivity_times_mean_free_path_along_worst_axis_1e-16_ohm_m2": 21.7}, "structure": {"cell": {"a": 6.86, "c": 3.972}, "sites": [["Tb", "3f", 0.4173, 0, 0], ["Ni", "1a", 0, 0, 0], ["Ni", "2d", "1/3", "2/3", 0.5], ["Al", "3g", 0.7686, 0, 0.5]], "relaxed_in": "r²SCAN", "starting_structure": "a measured one from the Crystallography Open Database"}, "ground_state": {"method": "r²SCAN", "program": "our DFT code", "energy_above_hull_meV_per_atom": 6, "magnetic_order_without_4f_moments": "none"}, "notes_on_the_results": {"notes": ["The plasma frequency is 2.82 eV in the ab plane and 4.69 along c, with a root mean square of 3.55. On their own k-mesh, these sums have 0.71 states per eV and atom at the Fermi level.", "The resistivity times λ is 21.7 × 10⁻¹⁶ Ω m² in the ab plane and 8.65 along c, with a harmonic mean of 14.4.", "The remaining notes are on the crystal's structure and ground state.", "The crystal lies 6 meV per atom above another structure of this formula, one built by analogy with a form of TbNiGa, in space group Pnma."]}, "run_times": {"this_property": ["Our DFT code, r²SCAN single point with band energies, 2 runs (9 atoms, 360 k-points): 23 s (bands at 56 k-points) and 31 s (bands at 126 k-points) on 4 vCPUs (AMD EPYC).", "Our DFT code, r²SCAN single point with band energies, 3 runs (9 atoms, 360 k-points): from 14 s (bands at 320 k-points) to 16 s (bands at 288 k-points) on 16 vCPUs (AMD EPYC), summing to 45 s.", "BoltzTraP2, band interpolation and Boltzmann transport, 3 runs (9 atoms, 7 bands): from 5 s (56 irreducible k-points) to 6 s (288 irreducible k-points) on 4 vCPUs (AMD EPYC), summing to 16 s.", "Together these used 17 vCPU-minutes."]}}